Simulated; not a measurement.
{"formula": "C8H20AuClN4O2", "space_group": "C2/c", "property": "Mössbauer parameters", "of": {"nucleus": "197Au"}, "method": {"name": "r²SCAN+rVV10", "program": "dft", "known_error": "Those of linear gold(I) were 11 to 38% too small, and those of square-planar gold(III) up to 1.9 mm/s off, most of all where the measured one is near zero."}, "notes": ["Spin–orbit coupling is left out, which can move the gradients at and beside Au. In our tests it moved some heavy elements' by next to nothing, and Bi's in Bi₂Se₃ by over half.", "The line was fitted to shifts from −1.47 to +2.45 mm/s, so one outside that range may be further off.", "The remaining notes are on the crystal's structure and ground state.", "In a crystal of molecules, the gap in r²SCAN+rVV10 was typically 35 to 45% narrower than by G₀W₀ in our tests."], "values": {"sites": {"Au": {"isomer_shift_mm_per_s": null, "quadrupole_splitting_mm_per_s": -10.6, "Vzz_1e21_V_per_m2": -99.9, "asymmetry": 0.05, "Vzz_axis": "towards a neighbouring C"}}}, "structure": {"cell": {"a": 12.47, "b": 6.729, "c": 15.918, "beta": 108.31}, "sites": [["N", "8f", 0.113, 0.3479, 0.453], ["N", "8f", 0.1207, 0.3555, 0.597], ["H", "8f", 0.0202, 0.2028, 0.6582], ["H", "8f", 0.0779, 0.2896, 0.3915], ["H", "8f", 0.0942, 0.41, 0.7171], ["H", "8f", 0.1256, 0.0056, 0.8031], ["H", "8f", 0.1307, 0.3471, 0.9847], ["H", "8f", 0.1768, 0.4707, 0.6081], ["H", "8f", 0.1742, 0.4219, 0.8938], ["H", "8f", 0.1938, 0.0098, 0.6894], ["H", "8f", 0.2222, 0.2824, 0.2618], ["H", "8f", 0.26, 0.4777, 1.0032], ["Au", "4a", 0, 0, 0], ["C", "8f", 0.0855, 0.2642, 0.5191], ["C", "8f", 0.1007, 0.2822, 0.6765], ["C", "8f", 0.1729, 0.4651, 0.9594], ["C", "8f", 0.1961, 0.1459, 0.7282], ["O", "8f", 0.1878, 0.1011, 0.8132], ["Cl", "4e", 0, 0.2119, 0.25]], "relaxed_in": "r²SCAN+rVV10", "starting_structure": "a measured one from the Crystallography Open Database"}, "ground_state": {"method": "r²SCAN+rVV10", "program": "dft", "energy_above_hull_meV_per_atom": 162, "magnetic_order": "none"}, "notes_on_the_results": {"notes": ["The parameters are for atoms at rest. Velocities are for the γ ray of 77.3 keV. The splitting has the sign of eQVzz, for the ground level's tabulated quadrupole moment Q of +547 mb (Stone, IAEA, INDC(NDS)-0833, 2021).", "At Au the isomer shift comes out as +5.83 mm/s.", "By Löwdin's projections in the DFT code, Au's d orbitals hold 9.56 electrons, and dxy + dx²−y² − (dxz + dyz)/2 − dz² is +0.36, with z along the axis of Vzz. These counts move charge from anions to cations, so they compare only between sites with like neighbours, and to about 0.03 electron. A positive imbalance makes Vzz more positive, but uneven p orbitals, which aren't counted, often outweigh it.", "The isomer shift is against a source in Pt, from the density at the nucleus by a straight line that is fitted to the measured shifts of 12 sites. It misses those by nearly a fifth of their range, so the shift isn't given as a value."]}, "run_times": {"this_property": ["r²SCAN+rVV10 single point with electric field gradients (72 atoms, 72 k-points): 52 s on 4 vCPUs (Intel Xeon).", "r²SCAN+rVV10 single point (72 atoms, 72 k-points): 66 s on 16 vCPUs (Intel Xeon).", "Together these used 21 vCPU-minutes."]}}